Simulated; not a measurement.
{"formula": "LiF", "space_group": "Fm-3m", "property": "the electronic permittivity and Born charges in a chosen functional, on the same structure", "method": {"name": "the electrons' response, starting from the crystal as relaxed in r²SCAN", "program": "our DFT code", "settings": {"functional": "r2scan"}, "run_in": "r²SCAN", "as_run": ["Our DFT code calculated the response to a field by perturbation theory in r²SCAN, on the structure from r²SCAN."], "by_quantity": ["birefringence: r²SCAN, on the structure from r²SCAN, of the electrons alone, at long wavelengths; in size", "electronic permittivity: r²SCAN, on the structure from r²SCAN", "refractive index: r²SCAN, on the structure from r²SCAN, of the electrons alone, at long wavelengths"], "in_general": "Perturbation theory in the chosen functional, with no U, gives the electrons' response to a uniform field, with local fields and exchange and correlation. The structure and magnetic order stay the ground state's, so a difference between functionals is the electrons' alone. Against about 20 crystals' measurements, the mean permittivity in PBEsol was typically 10% high, in r²SCAN 4% high and in HSE06 2% off, more at narrow gaps. Our DFT code, or in a repeat VASP, gives the permittivity and the Born charges, and our own scripts impose the crystal's symmetry and the charges' sum rule, and take square roots for the indices."}, "notes": ["Our DFT code calculated the response to a field by perturbation theory in r²SCAN, on the structure from r²SCAN."], "values": {"electronic_permittivity_in_r²SCAN": 1.99, "refractive_index_in_r²SCAN": 1.412, "birefringence_in_r²SCAN": 0}, "structure": {"cell": {"a": 3.99}, "sites": [["Li", "4a", 0, 0, 0], ["F", "4b", 0.5, 0.5, 0.5]], "relaxed_in": "r²SCAN", "starting_structure": "a measured one from the Crystallography Open Database"}, "notes_on_the_results": {"notes": ["Electronic permittivity ε∞, with the ions held: 1.99. Well below the gap and above the vibrations, the mean gives a refractive index of 1.412.", "Born charges in e, as means over directions: Li +1.04, F −1.04."]}, "run_times": {"this_calculation": ["Our DFT code, r²SCAN single point (2 atoms, 8×8×8 k-mesh): 1 s on 4 vCPUs (Intel Xeon).", "Our DFT code, r²SCAN DFPT permittivity and Born charges with their ground state (2 atoms, 8×8×8 k-mesh): 5 s on 4 vCPUs (Intel Xeon).", "Together these used 24 vCPU-seconds."]}}